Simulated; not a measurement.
{"formula": "TiMo4", "space_group": "R-3m", "property": "electric field gradients and quadrupole couplings", "method": {"name": "r²SCAN", "program": "dft", "known_error": "In our tests on 74 crystals, 83 quadrupole couplings of various elements lay typically 10% from the measured ones, and within 25% four times in five, though small ones can be far off."}, "notes": ["The gradients are for atoms at rest. Vzz is the tensor's principal value of largest size. A coupling is the size of eQVzz/h, for the isotope's tabulated quadrupole moment Q (Stone, IAEA, INDC(NDS)-0833, 2021). A site's number counts its element's sites in the structure's order."], "caution": "Some of these results are doubtful; see the notes after them.", "values": {"sites": {"Ti": {"Vzz_1e21_V_per_m2": 0.2, "asymmetry": 0.0, "Vzz_axis": "along c (towards a neighbouring Mo)", "isotope": "49Ti", "quadrupole_coupling_size_MHz": 1.2, "highest_NQR_line_MHz": 0.258}, "Mo1": {"Vzz_1e21_V_per_m2": 0.92, "asymmetry": 0.0, "isotope": "95Mo", "quadrupole_coupling_size_MHz": 0.488, "highest_NQR_line_MHz": 0.146}, "Mo2": {"Vzz_1e21_V_per_m2": -1.24, "asymmetry": 0.0, "isotope": "95Mo", "quadrupole_coupling_size_MHz": 0.659, "highest_NQR_line_MHz": 0.198}}}, "structure": {"cell": {"a": 4.44, "c": 13.709}, "sites": [["Ti", "3a", 0, 0, 0], ["Mo", "6c", 0, 0, 0.2041], ["Mo", "6c", 0, 0, 0.4018]], "relaxed_in": "r²SCAN", "starting_structure": "a calculated one from the Open Quantum Materials Database"}, "ground_state": {"method": "r²SCAN", "program": "dft", "energy_above_hull_meV_per_atom": 0, "magnetic_order": "none"}, "notes_on_the_results": {"notes": ["At Ti, a coarser mesh of k-points changes the gradient by 6%.", "At Mo1 and Mo2, a coarser mesh of k-points may change the gradient by up to a quarter, or by 0.04 × 10²¹ V/m² where it is small."]}, "run_times": {"this_property": ["r²SCAN single point with electric field gradients (5 atoms, 5,400 k-points): 7 s on 16 vCPUs (AMD EPYC).", "r²SCAN single point with electric field gradients (5 atoms, 14×14×14 k-mesh): 15 s on 4 vCPUs (AMD EPYC).", "Together these used 2.9 vCPU-minutes."]}}